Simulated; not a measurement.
{"material": "amorphous SiO₂/largely crystalline HfO₂ with an oxide layer of Cs", "family": "dipole layers between amorphous silica and largely crystalline hafnia", "design": {"dopant": "Cs", "codopant": null, "share": 50}, "added_cations_1e14_per_cm2": {"Cs": 7.26}, "method": "Learned potentials made this structure. NEP89 quenched the two films, and PET-MAD relaxed them, and then, with every mass set to 25 u, melted the middle of the stack at 5000 K, held it at 3200 K for 4.5 ps, cooled it to 1400 K in 9 ps and then to 100 K, and relaxed it. r²SCAN at 500 eV (PAW, Γ point, dipole correction) then relaxed it for up to 12 steps, towards 0.12 eV/Å. Atoms tagged 0 stayed where the potentials put them, and those tagged 2 moved as one body. The undoped stacks' and crystalline oxides' values were calculated beforehand in the DFT code, with the same PAW files. A threshold shift is the vacuum step of a blank, which is the same stack with a layer of HfO₂, less this stack's.", "check_against_measurements": "This method missed its check: for six elements, differences between mean shifts were 0.32 V off, where 0.25 was allowed and predicting no change gives 0.44. That supports a large change's direction, and not its size. The other quantities are unchecked. No measured shift was compared for Cs.", "limits": "There is no silicon channel, gate metal or fixed charge, and the layer was put at the interface by hand. The potentials have no explicit long-range electrostatics. PET-MAD's energies favour large dipoles more than r²SCAN's do, so it probably exaggerates differences between layers. The slab's free faces can set its gap. The melt's height is fixed by an assumed volume for each oxide, which the added thickness mostly repeats.", "note": "This is one small glass. Its step scatters from glass to glass by 0.6 to 1.2 V, depending on the layer, so only the mean of many is a prediction. A state's shares are as the DFT code divides it among the atoms, and another division would give other shares.", "zero_of_the_shifts": "The blank only adds HfO₂ to HfO₂, which should shift nothing, yet its vacuum step lies 0.26 ± 0.05 V from that of the stack with no layer, for an unknown cause. So the zero of these shifts is unsure by about that much, and those from the blank were mostly more negative than the measured ones.", "threshold_shift_of_all_cells_V": {"mean": -2.41, "standard_error": 0.131, "cells": 118, "mean_from_the_stack_with_no_layer": -2.133}, "r2SCAN": {"vacuum_step_hafnia_less_silica_eV": 2.746, "slab_gap_eV": 1.26, "highest_filled_state_shares": {"Si": 0.0, "O": 0.9, "Hf": 0.04, "Cs": 0.07}, "lowest_empty_state_shares": {"Si": 0.27, "O": 0.69, "Hf": 0.0, "Cs": 0.04}, "threshold_shift_V": -4.828, "largest_force_left_eV_per_angstrom": 0.745, "dopants": {"Cs": {"effective_coordination_number": 4.09, "oxygen_bond_angstrom": 2.893, "share_of_its_oxygens_on_Si": 0.46, "share_of_its_oxygens_on_Hf": 0.54}}, "Si_O_Si_bridges": 47, "oxygens_on_one_Si": 2, "O_O_bonds": 0}, "structure_from_the_learned_potentials": {"cell_angstrom": [10.5, 10.5, 31.0], "elements": "Si Si Si O O Si O Si O O O O O Si O Si O Si O O O Si O O Si O O O O O Si Si Si O Si Si O Si O O O O Si O Si O O O O O Si Si O O O Si Si O O O Si O O Si O O O O O O O O Hf O O O Hf O O O O O O O O O O O Hf Hf O O O O Hf O Hf Hf Hf Hf Hf O O O O Hf O Hf O Hf Hf O O O O Hf O O Hf O Hf Hf Hf O O Hf Hf O Hf Hf O O O O Hf O O O O O O O O O Cs Cs O O Cs O Cs Cs O Cs Cs Cs", "tags": "100000100111101010100010000011111100110000011010001111111110111101101000122212212212222111111221112121211212122211211122211221112212212111221221111111111111", "positions_angstrom": [[4.487, 6.425, 12.155], [4.351, 6.326, 9.07], [2.448, 8.462, 8.222], [2.838, 4.144, 6.381], [7.627, 9.33, 5.524], [5.653, 1.527, 7.971], [5.178, 0.799, 9.31], [7.677, 0.293, 6.218], [6.146, 0.677, 6.652], [0.977, 4.438, 12.844], [7.88, 7.568, 12.752], [3.991, 6.494, 10.632], [4.205, 7.858, 12.914], [7.079, 5.138, 6.324], [7.932, 9.901, 11.666], [1.261, 4.443, 6.631], [0.23, 2.993, 10.465], [0.442, 7.311, 6.572], [4.651, 9.438, 10.97], [1.574, 8.473, 6.838], [0.241, 3.421, 5.83], [9.214, 2.897, 6.146], [8.722, 5.102, 12.344], [8.537, 1.519, 5.487], [8.112, 7.9, 6.154], [5.745, 7.101, 8.912], [7.882, 7.853, 7.775], [10.353, 6.924, 8.023], [0.24, 5.923, 10.305], [10.461, 0.276, 11.498], [0.125, 7.395, 9.541], [9.224, 10.057, 10.732], [7.642, 6.238, 11.886], [2.328, 4.384, 10.631], [7.291, 6.694, 8.764], [4.309, 4.074, 7.06], [6.085, 9.58, 13.327], [7.691, 9.174, 13.131], [3.362, 9.729, 8.569], [4.557, 2.524, 7.372], [8.149, 4.062, 5.762], [8.451, 0.153, 7.636], [8.473, 1.536, 8.504], [9.626, 8.564, 10.18], [3.977, 10.426, 9.879], [7.405, 5.312, 7.916], [1.507, 8.254, 9.548], [3.285, 7.091, 8.136], [7.002, 2.208, 8.574], [9.685, 7.836, 5.719], [4.67, 9.396, 12.592], [9.828, 4.194, 13.28], [7.85, 6.464, 10.276], [3.437, 5.419, 12.886], [9.522, 2.645, 12.696], [0.108, 1.905, 11.734], [2.933, 1.383, 12.245], [8.836, 0.94, 9.934], [1.426, 1.698, 12.679], [4.376, 4.826, 8.494], [2.498, 4.25, 12.246], [6.039, 5.86, 12.182], [3.5, 2.913, 12.474], [0.882, 4.417, 9.866], [0.984, 4.418, 8.251], [2.978, 0.928, 10.683], [3.714, 0.179, 13.061], [9.368, 2.627, 7.744], [8.646, 9.575, 14.278], [7.318, 6.586, 5.589], [1.026, 5.926, 5.994], [5.529, 4.662, 6.134], [4.114, 8.158, 19.8], [3.834, 6.317, 23.69], [6.321, 1.07, 25.449], [3.834, 9.816, 23.692], [6.65, 9.795, 21.321], [6.363, 6.317, 23.492], [1.116, 6.313, 23.514], [7.666, 1.103, 21.446], [6.32, 4.568, 25.447], [3.521, 1.063, 25.51], [10.414, 9.822, 19.759], [8.76, 8.064, 25.513], [1.075, 4.563, 25.47], [6.321, 8.073, 25.442], [9.09, 2.81, 23.698], [8.907, 7.976, 17.843], [9.057, 8.031, 19.715], [6.504, 6.292, 21.342], [2.728, 9.758, 20.111], [7.71, 4.558, 21.775], [5.186, 8.092, 21.788], [6.362, 9.824, 23.488], [2.372, 6.314, 25.093], [0.224, 8.087, 21.841], [3.921, 4.381, 19.901], [9.08, 1.087, 19.814], [10.208, 1.061, 23.993], [1.126, 9.925, 21.351], [7.613, 9.815, 25.077], [2.496, 7.07, 20.234], [1.117, 9.815, 23.512], [7.86, 3.004, 19.702], [10.4, 2.902, 19.853], [2.372, 2.812, 25.093], [7.712, 8.007, 21.427], [10.205, 4.561, 23.995], [4.237, 8.117, 17.909], [7.613, 6.314, 25.08], [2.372, 9.814, 25.093], [9.09, 9.812, 23.696], [2.381, 4.556, 21.263], [7.902, 9.816, 19.699], [6.365, 2.813, 23.49], [1.285, 2.779, 21.328], [5.183, 1.091, 21.916], [5.143, 2.696, 19.854], [7.613, 2.811, 25.079], [3.52, 8.064, 25.509], [4.952, 4.566, 23.974], [6.552, 2.83, 21.342], [9.056, 4.55, 20.311], [1.118, 2.808, 23.511], [3.836, 2.815, 23.694], [1.163, 6.246, 21.366], [3.864, 1.0, 20.412], [5.193, 4.51, 21.838], [4.951, 8.068, 23.971], [4.953, 1.066, 23.973], [5.251, 9.998, 19.848], [1.076, 8.065, 25.47], [8.759, 4.561, 25.511], [3.476, 4.68, 18.082], [10.206, 8.064, 23.995], [10.415, 4.523, 21.898], [10.405, 1.066, 21.769], [9.082, 1.196, 17.886], [1.077, 1.066, 25.47], [8.763, 1.06, 25.512], [2.633, 2.504, 19.755], [9.09, 6.313, 23.701], [3.519, 4.565, 25.508], [5.091, 6.212, 19.889], [1.308, 2.949, 17.292], [7.714, 2.984, 16.572], [2.421, 1.081, 21.823], [7.837, 6.114, 19.727], [0.471, 7.615, 13.446], [10.37, 6.188, 19.839], [6.118, 6.189, 17.265], [10.49, 9.85, 16.624], [9.65, 4.455, 14.791], [6.638, 2.441, 11.766], [1.718, 6.716, 17.446], [6.596, 9.856, 17.15]]}, "structure_after_r2SCAN": {"cell_angstrom": [10.5, 10.5, 31.0], "elements": "Si Si Si O O Si O Si O O O O O Si O Si O Si O O O Si O O Si O O O O O Si Si Si O Si Si O Si O O O O Si O Si O O O O O Si Si O O O Si Si O O O Si O O Si O O O O O O O O Hf O O O Hf O O O O O O O O O O O Hf Hf O O O O Hf O Hf Hf Hf Hf Hf O O O O Hf O Hf O Hf Hf O O O O Hf O O Hf O Hf Hf Hf O O Hf Hf O Hf Hf O O O O Hf O O O O O O O O O Cs Cs O O Cs O Cs Cs O Cs Cs Cs", "tags": "100000100111101010100010000011111100110000011010001111111110111101101000122212212212222111111221112121211212122211211122211221112212212111221221111111111111", "positions_angstrom": [[4.498, 6.355, 12.134], [4.351, 6.326, 9.07], [2.448, 8.462, 8.222], [2.838, 4.144, 6.381], [7.627, 9.33, 5.524], [5.653, 1.527, 7.971], [5.161, 0.789, 9.287], [7.677, 0.293, 6.218], [6.146, 0.677, 6.652], [0.976, 4.346, 12.813], [7.724, 7.533, 12.738], [3.964, 6.482, 10.616], [4.329, 7.78, 12.907], [7.079, 5.138, 6.324], [8.067, 9.89, 11.76], [1.261, 4.443, 6.631], [0.261, 2.971, 10.412], [0.442, 7.311, 6.572], [4.618, 9.414, 10.954], [1.574, 8.473, 6.838], [0.241, 3.421, 5.83], [9.214, 2.897, 6.146], [8.71, 5.066, 12.289], [8.537, 1.519, 5.487], [8.112, 7.9, 6.154], [5.745, 7.101, 8.912], [7.882, 7.853, 7.775], [10.353, 6.924, 8.023], [0.265, 5.91, 10.288], [10.556, 0.305, 11.329], [0.13, 7.386, 9.562], [9.266, 10.048, 10.731], [7.625, 6.192, 11.861], [2.354, 4.352, 10.629], [7.291, 6.694, 8.764], [4.309, 4.074, 7.06], [6.076, 9.67, 13.24], [7.664, 9.135, 13.174], [3.362, 9.729, 8.569], [4.557, 2.524, 7.372], [8.149, 4.062, 5.762], [8.451, 0.153, 7.636], [8.473, 1.536, 8.504], [9.621, 8.568, 10.12], [3.966, 10.426, 9.89], [7.405, 5.312, 7.916], [1.508, 8.247, 9.527], [3.285, 7.091, 8.136], [7.002, 2.208, 8.574], [9.685, 7.836, 5.719], [4.65, 9.344, 12.587], [9.813, 4.159, 13.234], [7.878, 6.463, 10.247], [3.482, 5.339, 12.874], [9.518, 2.618, 12.624], [0.138, 1.899, 11.697], [2.896, 1.321, 12.262], [8.771, 0.9, 9.923], [1.398, 1.654, 12.71], [4.376, 4.826, 8.494], [2.508, 4.201, 12.254], [6.029, 5.744, 12.07], [3.483, 2.842, 12.479], [0.906, 4.412, 9.881], [0.984, 4.418, 8.251], [2.954, 0.912, 10.678], [3.634, 0.084, 13.052], [9.368, 2.627, 7.744], [8.518, 9.455, 14.417], [7.318, 6.586, 5.589], [1.026, 5.926, 5.994], [5.529, 4.662, 6.134], [4.652, 8.644, 19.975], [4.36, 6.718, 23.847], [6.848, 1.472, 25.606], [4.36, 10.217, 23.849], [7.191, 10.196, 21.508], [6.89, 6.718, 23.65], [1.643, 6.714, 23.671], [8.23, 1.496, 21.638], [6.847, 4.969, 25.604], [4.048, 1.464, 25.667], [11.003, 10.205, 19.905], [9.287, 8.466, 25.67], [1.602, 4.964, 25.627], [6.848, 8.474, 25.6], [9.617, 3.211, 23.855], [9.58, 8.35, 18.025], [9.633, 8.439, 19.958], [7.011, 6.691, 21.484], [3.279, 10.274, 20.168], [8.239, 4.973, 21.954], [5.713, 8.516, 21.922], [6.889, 10.225, 23.646], [2.899, 6.715, 25.25], [0.635, 8.507, 21.97], [4.507, 4.752, 20.062], [9.656, 1.48, 20.074], [10.735, 1.463, 24.15], [1.714, 10.308, 21.495], [8.14, 10.216, 25.234], [2.969, 7.765, 20.597], [1.644, 10.216, 23.669], [8.449, 3.377, 19.929], [10.978, 3.336, 20.025], [2.899, 3.214, 25.25], [8.238, 8.385, 21.574], [10.732, 4.963, 24.152], [4.697, 8.574, 18.056], [8.14, 6.716, 25.237], [2.899, 10.215, 25.251], [9.617, 10.214, 23.853], [2.903, 5.04, 21.302], [8.491, 10.21, 19.903], [6.892, 3.214, 23.647], [1.847, 3.212, 21.5], [5.746, 1.498, 22.064], [5.75, 3.088, 19.971], [8.14, 3.212, 25.236], [4.047, 8.465, 25.666], [5.478, 4.968, 24.131], [7.108, 3.222, 21.537], [9.598, 4.967, 20.516], [1.644, 3.209, 23.668], [4.363, 3.216, 23.851], [1.684, 6.686, 21.567], [4.423, 1.432, 20.571], [5.712, 4.898, 21.936], [5.478, 8.469, 24.128], [5.48, 1.467, 24.13], [5.826, 10.42, 19.996], [1.603, 8.466, 25.627], [9.286, 4.962, 25.668], [4.128, 5.054, 18.195], [10.733, 8.465, 24.152], [10.972, 4.93, 22.064], [10.979, 1.451, 21.874], [9.647, 1.617, 18.113], [1.604, 1.467, 25.627], [9.29, 1.462, 25.669], [3.211, 2.951, 19.913], [9.617, 6.715, 23.858], [4.046, 4.967, 25.665], [5.565, 6.662, 20.026], [1.802, 3.395, 17.549], [7.748, 3.277, 17.324], [2.98, 1.501, 21.971], [8.352, 6.487, 19.871], [-0.723, 7.096, 15.548], [10.927, 6.582, 20.004], [6.439, 6.628, 17.368], [11.226, 10.37, 17.006], [9.57, 4.451, 14.717], [6.681, 2.28, 12.415], [2.353, 7.152, 17.808], [7.278, 10.174, 17.407]]}, "run_times": ["melt and quench of 2 cells with the learned potential PET-MAD, 64 runs (156 atoms): 2,062 to 5,764 s each on 4 vCPUs (AMD EPYC, Intel Xeon).", "r²SCAN relaxation, 125 runs (156 atoms): 145 to 1,074 s each on 16 vCPUs (AMD EPYC, Intel Xeon).", "HSE06 single point, 4 runs (156 atoms): 440 to 993 s each on 16 vCPUs (AMD EPYC, Intel Xeon)."]}